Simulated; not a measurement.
{"formula": "BaEuAu2", "space_group": "Pmn2_1", "property": "orbital make-up of the electronic states", "method": {"name": "r²SCAN, with Löwdin's projections of the states", "program": "our DFT code", "known_error": "In our tests on 61 crystals, our DFT code and VASP agreed within 0.05 eV on a centre and 1 point on a share nine times in ten, but another choice of orbitals often changes a share by 10 to 60% of itself, and typically moves a centre by 0.1 eV, or by 0.3 for an early metal's d and 0.7 for a metal's p."}, "notes": ["Our DFT code projects the states on free atoms' orbitals, made orthogonal by Löwdin's method, and our own script averages over energy, so counts and shares are approximate.", "A shell's centre is the mean energy of the middle 80% of its filled states, over all its element's atoms, and its marks are the means around their 10% and 90% points. Its count includes its share of the bonds, so a formally empty shell has one too.", "Energies are from the Fermi level, and states are counted down to −12 eV, or −17 for Ba 5p and Eu 5d. A shell may have gaps between its marks, so its centre is a mean and needn't be a level. Weight in a distant band can pull a mark far out, and the centre too.", "Densities of states are of both spins, and are converged to about 5%, except beside narrow peaks and in dips. Those at the Fermi level are averaged over about 0.1 eV, so beside a steep edge they take in its tail.", "The rest of the states lies in shells that aren't named, such as most elements' outer s, or in no orbital, as between the atoms. Most metals' empty p shells aren't projected on, so their neighbours' counts and shares take in part of that weight.", "The empty d shell of Ba is projected on for the shares, and not for the counts.", "The d shells of Ba and Eu are wide enough to take in part of the neighbours' states, so their weight in the filled states and at the Fermi level can be too high.", "These states are calculated without spin–orbit coupling, which would split Au 5d, Ba 5p and Eu 4f.", "The remaining notes are on the crystal's structure and ground state.", "r²SCAN puts Eu's filled 4f levels too high, which narrows the gap of a compound of divalent Eu or closes it, and its volume can be 5% too small.", "r²SCAN can choose the wrong magnetic order in a metal."], "caution": "The crystal's structure or ground state is in some doubt; see the notes after the results.", "values": {"filled_shells": {"Ba 5p": {"electrons_per_atom": 6.0, "centre_eV": -14.21, "lower_mark_eV": -14.5, "upper_mark_eV": -14.0}, "Eu 5d": {"electrons_per_atom": 1.7, "centre_eV": -2.7, "lower_mark_eV": -5.5, "upper_mark_eV": -0.2}, "Eu 4f": {"electrons_per_atom": 6.9, "centre_eV": -0.41, "lower_mark_eV": -0.5, "upper_mark_eV": -0.3}, "Au 5d": {"electrons_per_atom": 9.7, "centre_eV": -4.71, "lower_mark_eV": -5.4, "upper_mark_eV": -4.0}}, "states_at_the_fermi_level_per_eV_per_atom": 0.66, "mean_states_per_eV_per_atom_in_ranges_from_the_fermi_level": {"−1.5 to 0 eV": 1.5, "−0.3 to 0 eV": 0.79, "0 to 0.3 eV": 0.68, "0 to 1.5 eV": 0.84}, "shares_at_the_fermi_level_percent": {"Ba 5d": 29, "Eu 5d": 28, "Eu 4f": 13, "Au 5d": 3, "the rest": 28}, "states_at_the_fermi_level_per_eV_per_atom_of_its_element": {"Ba 5d": 0.78, "Eu 5d": 0.74, "Eu 4f": 0.34, "Au 5d": 0.036}}, "structure": {"cell": {"a": 4.851, "b": 8.064, "c": 6.168}, "sites": [["Ba", "2a", 0, 0.0698, 0], ["Eu", "2a", 0, 0.564, 0.2186], ["Au", "2a", 0, 0.2357, 0.5019], ["Au", "2a", 0, 0.6865, 0.7188]], "relaxed_in": "r²SCAN", "starting_structure": "a calculated one from the Open Quantum Materials Database"}, "ground_state": {"method": "r²SCAN", "program": "our DFT code", "energy_above_hull_meV_per_atom": 14, "magnetic_order": "antiferromagnetic", "kind_of_order_is_decided_in_this_method": false}, "notes_on_the_results": {"notes": ["Within 1.5 eV of the Fermi level the density of states, per eV and atom and averaged over about 0.1 eV, is highest (7.94) at −0.40 eV. It stays above half of that from −0.53 to −0.33 eV. Within 1.5 eV of the Fermi level it is lowest (0.014) at the lower end of that range.", "The remaining notes are on the crystal's structure and ground state.", "The magnetic order is undecided, since the lowest states are too close to rank with confidence.", "Spin–orbit coupling takes the ground state's density of states at the Fermi level from 0.66 to 0.81 per eV per atom."]}, "run_times": {"this_property": ["Our DFT code, r²SCAN single point with density of states, 2 runs (16 atoms, 144 k-points, 616-point k-mesh for the density of states, spin-polarised): 2.5 to 4.2 min each on 16 vCPUs.", "Of these, the runs added for the analysis of the shells (methods run: r²SCAN) used 39 vCPU-minutes.", "Of these, the runs added for the analysis of the Fermi level (methods run: r²SCAN) used 68 vCPU-minutes.", "A calculation may also rest on runs that weren't added for it."]}}